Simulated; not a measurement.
{"formula": "CsNaHgSe2", "space_group": "Cmme", "property": "orbital make-up of the electronic states", "method": {"name": "r²SCAN+rVV10, with Löwdin's projections of the states", "program": "our DFT code", "known_error": "In our tests on 61 crystals, our DFT code and VASP agreed within 0.05 eV on a centre and 1 point on a share nine times in ten, but another choice of orbitals often changes a share by 10 to 60% of itself, and typically moves a centre by 0.1 eV, or by 0.3 for an early metal's d and 0.7 for a metal's p."}, "notes": ["Our DFT code projects the states on free atoms' orbitals, made orthogonal by Löwdin's method, and our own script averages over energy, so counts and shares are approximate.", "A shell's centre is the mean energy of the middle 80% of its filled states, over all its element's atoms, and its marks are the means around their 10% and 90% points. Its count includes its share of the bonds, so a formally empty shell has one too.", "Energies are from the valence-band top, and states are counted down to −17 eV. A shell may have gaps between its marks, so its centre is a mean and needn't be a level. Weight in a distant band can pull a mark far out, and the centre too.", "The shares of the highest filled and the lowest empty state are means over any states that are degenerate with them. Those within 0.3 eV can differ, since a flatter band nearby can outweigh that state.", "The empty d shell of Cs isn't projected on, so the other atoms' shares take in part of that weight.", "These states are calculated without spin–orbit coupling, which would split Cs 5p, Hg 5d and Se 4p.", "The remaining notes are on the crystal's structure and ground state.", "The gap in r²SCAN+rVV10 is typically 20 to 30% too narrow, by our tests."], "caution": "Some of these results are doubtful; see the notes after them.", "structure": {"cell": {"a": 6.649, "b": 15.11, "c": 6.452}, "sites": [["Cs", "4g", 0, 0.25, 0.2643], ["Na", "4a", 0.25, 0, 0], ["Hg", "4d", 0, 0, 0.5], ["Se", "8m", 0, 0.1183, 0.7595]], "relaxed_in": "r²SCAN+rVV10", "starting_structure": "a calculated one from the Alexandria database"}, "values": {"filled_shells": {"Cs 5p": {"electrons_per_atom": 6.0, "centre_eV": -7.85, "lower_mark_eV": -8.0, "upper_mark_eV": -7.6}, "Hg 5d": {"electrons_per_atom": 9.9, "centre_eV": -6.55, "lower_mark_eV": -6.9, "upper_mark_eV": -6.1}, "Se 4p": {"electrons_per_atom": 5.1, "centre_eV": -1.03, "lower_mark_eV": -3.3, "upper_mark_eV": -0.2}}, "shares_within_0.3_eV_of_the_valence_band_top_percent": {"Se 4p": 95, "Hg 5d": 2, "the rest": 3}, "shares_within_0.3_eV_of_the_conduction_band_bottom_percent": {"Se 4p": 38, "Hg 5d": 5, "the rest": 57}, "shares_of_the_highest_filled_state_percent": {"Se 4p": 95, "Hg 5d": 3, "the rest": 2}, "shares_of_the_lowest_empty_state_percent": {"Se 4p": 33, "Hg 5d": 5, "the rest": 61}}, "ground_state": {"method": "r²SCAN+rVV10", "program": "our DFT code", "energy_above_hull_meV_per_atom": 0, "magnetic_order": "none"}, "notes_on_the_results": {"notes": ["The highest energy at which Cs 5p holds most of the states is −7.62 eV, and the next band begins 0.60 eV above that.", "The rest of the states lies in shells that aren't named, such as most elements' outer s, or in no orbital, as between the atoms. At the conduction-band bottom it is so large that the named shells are a poor description. Most metals' empty p shells aren't projected on, so their neighbours' counts and shares take in part of that weight."]}, "run_times": {"this_property": ["Our DFT code, r²SCAN+rVV10 single point with density of states (10 atoms, 4×4×4 k-mesh, 9×9×9 k-mesh for the density of states): 30 s on 16 vCPUs (Intel Xeon)."]}}